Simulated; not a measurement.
{"formula": "MgGaRhO4", "space_group": "Imma", "property": "Seebeck coefficient against doping and temperature", "of": {"carriers": "holes"}, "method": {"name": "Boltzmann equation at a constant relaxation time, on r²SCAN's bands with spin–orbit coupling", "program": "The DFT code and BoltzTraP2 26.3.1", "known_error": "In our only tests with gaps over 1 eV in r²SCAN, on three oxides and TiCoSb, whose gaps reach 2.2 eV, it fell short of all 14 measured coefficients, typically by a third."}, "notes": ["BoltzTraP2 interpolated the bands from 124 k-points that symmetry leaves distinct, and misses further points near the edges by about 1 meV.", "Each mass is that of one parabolic band with as many holes and the same conductivity or Seebeck coefficient. Those are of the holes alone, and count the undoped crystal's own among them.", "The values without an axis are for grains of all orientations side by side.", "While one sign of carrier conducts, the coefficient depends on how the relaxation time changes with energy, and not on its length. The second set of values has scattering in proportion to the density of states, which in doped crystals missed measurements by more, nearly always falling short, and sometimes had the wrong sign.", "The highest power factor is sought among the dopings of 10¹⁷ to 10²¹ per cm³ that give the coefficient the carriers' own sign, and leave the Fermi level within 0.5 eV of the gap.", "Doping only moves the Fermi level in the static crystal's bands, which is crude at 10²¹ per cm³. Phonon drag and polarons are left out, and whether the crystal can be so doped or so heated isn't calculated."], "caution": "Some of these results are doubtful; see the notes after them.", "structure": {"cell": {"a": 5.859, "b": 5.975, "c": 8.351}, "sites": [["Mg", "4c", 0.25, 0.25, 0.25], ["Ga", "4e", 0, 0.25, 0.637], ["Rh", "4a", 0, 0, 0], ["O", "8h", 0, 0.0114, 0.2457], ["O", "8i", 0.2409, 0.25, 0.0006]], "relaxed_in": "r²SCAN", "starting_structure": "a calculated one from the Alexandria database"}, "values": {"net_doping_per_cm3": [1e+18, 1e+19, 1e+20, 1e+21], "seebeck_coefficient_microvolt_per_K": {"300 K": [579, 382, 194, 59], "600 K": [672, 474, 279, 112], "900 K": [573, 528, 334, 154]}, "seebeck_coefficient_with_scattering_by_density_of_states_microvolt_per_K": {"300 K": [527, 330, 148, 28], "600 K": [615, 417, 224, 60], "900 K": [103, 458, 272, 90]}, "seebeck_coefficient_by_axis_microvolt_per_K": {"a": {"300 K": [576, 378, 189, 54], "600 K": [663, 465, 270, 99], "900 K": [522, 514, 319, 137]}, "b": {"300 K": [579, 382, 194, 59], "600 K": [673, 475, 281, 116], "900 K": [580, 533, 339, 161]}, "c": {"300 K": [582, 385, 197, 63], "600 K": [677, 479, 285, 118], "900 K": [602, 535, 340, 159]}}, "conductivity_over_relaxation_time_1e18_per_ohm_m_s": {"300 K": [0.014, 0.14, 1.4, 12], "600 K": [0.013, 0.13, 1.3, 11], "900 K": [0.013, 0.11, 1.1, 9.8]}, "conductivity_over_relaxation_time_by_axis_1e18_per_ohm_m_s": {"a": {"300 K": [0.013, 0.13, 1.3, 10], "600 K": [0.011, 0.11, 1.1, 9.2], "900 K": [0.011, 0.094, 0.92, 7.6]}, "b": {"300 K": [0.013, 0.13, 1.3, 11], "600 K": [0.012, 0.12, 1.2, 11], "900 K": [0.012, 0.11, 1.0, 9.3]}, "c": {"300 K": [0.016, 0.16, 1.6, 15], "600 K": [0.016, 0.15, 1.5, 14], "900 K": [0.016, 0.14, 1.4, 12]}}, "undoped_seebeck_coefficient_microvolt_per_K": {"600 K": -553, "900 K": -423}, "undoped_seebeck_coefficient_with_scattering_by_density_of_states_microvolt_per_K": {"600 K": -885, "900 K": -600}, "undoped_seebeck_coefficient_by_axis_microvolt_per_K": {"a": {"600 K": -623, "900 K": -487}, "b": {"600 K": -547, "900 K": -416}, "c": {"600 K": -491, "900 K": -367}}, "undoped_conductivity_over_relaxation_time_1e18_per_ohm_m_s": {"600 K": 0.00015, "900 K": 0.0091}, "undoped_conductivity_over_relaxation_time_by_axis_1e18_per_ohm_m_s": {"a": {"600 K": 0.00015, "900 K": 0.0093}, "b": {"600 K": 0.00013, "900 K": 0.0084}, "c": {"600 K": 0.00016, "900 K": 0.0098}}, "undoped_carriers_of_each_sign_per_cm3": {"600 K": 2500000000000000.0, "900 K": 1.7e+17}, "fermi_level_below_the_valence_band_top_eV": {"300 K": [-0.11, -0.05, 0.02, 0.17], "600 K": [-0.28, -0.16, -0.03, 0.15], "900 K": [-0.47, -0.29, -0.11, 0.11]}, "conductivity_mass_in_electron_masses": {"300 K": [2.0, 2.0, 2.0, 2.3], "600 K": [2.2, 2.2, 2.2, 2.5], "900 K": [2.5, 2.5, 2.5, 2.9]}, "seebeck_mass_in_electron_masses": {"300 K": [1.9, 1.9, 2.0, 2.0], "600 K": [2.0, 2.0, 2.0, 2.1], "900 K": [2.1, 2.1, 2.1, 2.1]}, "highest_power_factor_over_relaxation_time_1e10_W_per_m_K2_s": {"300 K": 5.6, "600 K": 15, "900 K": 23}, "doping_at_that_power_factor_per_cm3": {"300 K": 2e+20, "600 K": 6e+20, "900 K": 9e+20}, "seebeck_coefficient_at_that_power_factor_microvolt_per_K": {"300 K": 136, "600 K": 140, "900 K": 159}, "gap_of_these_bands_eV": 1.08}, "ground_state": {"method": "r²SCAN", "program": "dft", "energy_above_hull_meV_per_atom": 0, "magnetic_order": "none"}, "notes_on_the_results": {"notes": ["The undoped crystal's own electrons and holes change the coefficient by 10 μV/K or more up to 10¹⁸ per cm³ at 900 K, and the second set's often at heavier doping and lower temperature too. Those values hang on the gap, and on giving electrons and holes the same relaxation time. r²SCAN usually makes a gap too narrow. HSE06 gives these bands a gap of 2.60 eV.", "The bands have a gap of 1.08 eV, against a gap of 1.06 eV without spin–orbit coupling.", "Within 0.3 eV of their top, the valence bands have maxima at the zone-boundary point k = (0, 0, 1) (one valley). Here k is in the reciprocal axes of the conventional cell. Valleys with a barrier of under 15 meV between them count as one.", "The undoped values hang on the gap, and the coefficient above all on the assumption that electrons and holes have the same relaxation time. At 600 K they hold only for a perfect crystal, since a real one's defects can outnumber so few carriers. At 600 K the coefficient can be tens of μV/K off, since the sums count no state over 18 kT from the Fermi level. At 300 K the gap is too wide for the sums to give them.", "The remaining notes are on the crystal's structure and ground state.", "In our tests on compounds of Rh, Ir, Pd, Pt or Au with oxygen or a halogen, so narrow a gap in r²SCAN was typically 45 to 65% narrower than HSE06's, which may itself be too wide."]}, "run_times": {"this_property": ["r²SCAN+SOC single point with band energies, 3 runs (14 atoms, 4×4×4 k-mesh): from 9 s (bands at 21 k-points) to 19 s (bands at 69 k-points) on 16 vCPUs (AMD EPYC), summing to 42 s.", "BoltzTraP2, band interpolation and Boltzmann transport (14 atoms, 8 bands, 124 irreducible k-points): 5 s on 4 vCPUs (AMD EPYC).", "BoltzTraP2, band interpolation and search for valleys (14 atoms, 8 bands, 124 irreducible k-points): 2 s on 4 vCPUs (AMD EPYC).", "Together these used 12 vCPU-minutes."]}}